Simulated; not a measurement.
{"material": "Sb(0001) on TaN-ended TaN(10−11) (tungsten carbide structure)", "family": "metal films on conducting carbides and nitrides", "design": {"metal": "Sb(0001)", "substrate": "theta-TaN(10-11):TaN"}, "interface": "Sb(0001) on TaN-ended TaN(10−11) (tungsten carbide structure)", "metal_structure": "α-arsenic", "model": "A clean film on a clean face, at 0 K. It is strained to a common cell with at least six of its atoms to a layer, and never to a smaller one or a multiple of that, even where the two lattices match, so it usually meets the face at many different sites. The work of adhesion is the work to part them, or twice the metal's surface energy if that is less. The contact angle follows from it by the Young–Dupré equation.", "method": "r²SCAN+rVV10 with PAW at 450 eV, in the DFT code. The learned potential PET-MAD searched for the face's reconstruction and the film's placing, and DFT relaxed the lowest that it found, with the ceramic's lower half held and the film's outer layers rigid. There is no dipole correction. Each material's crystal and surface energy, and an insulator's band edges, were calculated once beforehand, and aren't among this design's timed runs.", "check_against_measurements": {"summary": "The work of adhesion was compared with published wetting, mostly read at second hand (Samsonov 1980, Xiao 1996, Nicholas 1998, Frage 2002, and others). Nearly all is of liquid drops, whose works were divided by 0.78, the median ratio of the liquids' measured tensions to the calculated surface energies. Only six pairs on these crystals were scored, too few for a verdict. Changes between Ag, Cu, Co and Ni on TiN were 0.89 J/m² off, against 1.68 for predicting none. The one change of substrate was 2.7 J/m² off, against a single doubtful angle for Co on ZrN, so the least change is supported only for a change of metal. On TiN and TiC, Ag, Cu, Co and Sn came out 0.5 to 1.2 J/m² too high. Pairs that reacted in the laboratory or were disputed were left out, though some are allowed here, such as Co on TiC. The angle was not scored, and the height is unchecked. Those six are all on the rock salt structure. Two that were found later, Cu on Mo₂C and Ag on Ti₂SnC, were missed by 0.1 and 0.2 J/m². The second was calculated to wet fully, so its value is just twice silver's surface energy. The other structures are unchecked, as are films of Sb, Bi and compounds.", "properties": {"work of adhesion": {"bar": "missed, with an error in a change of 1.30 J/m² where at most 0.45 was allowed, on 4 independent changes where 8 were needed", "least_change_taken_as_resolved": "1.5 J/m²"}}}, "warnings": ["This face's ending names its highest atoms, or an ionic crystal's highest cation, which needn't make up its whole outer plane."], "work_of_adhesion_J_per_m2": 0.6, "work_to_part_J_per_m2": 1.4, "work_to_part_before_sides_relax_J_per_m2": 1.54, "work_to_part_by_PET_MAD_J_per_m2": 1.18, "given_back_as_sides_relax_J_per_m2": {"film": 0.04, "ceramic": 0.1}, "contact_angle_degrees": 0, "metal_surface_energy_J_per_m2": 0.3, "ceramic_surface_energy_mean_of_both_faces_J_per_m2": 3.71, "first_layer_above_highest_ceramic_atom_angstrom": 2.54, "first_layer_to_nearest_ceramic_atom": {"Sb–N": {"least_angstrom": 3.11, "mean_angstrom": 3.24, "film_atoms": 6, "film_atoms_near_the_least": 6, "near_means_within_angstrom": 0.35}, "Sb–Ta": {"least_angstrom": 2.83, "mean_angstrom": 2.86, "film_atoms": 6, "film_atoms_near_the_least": 6, "near_means_within_angstrom": 0.35}}, "in_the_top_angstrom_of_a_cell_of_the_bare_face": "1 N and 1 Ta", "area_angstrom2": 101.2, "film_principal_strains": [0.0532, -0.0126], "angle_as_laid_between_film_shortest_in_plane_bond_and_face_shortest_repeat_degrees": 0.0, "k_mesh": [3, 2, 1], "crystals": ["TaN is indexed in P-6m2, with a = 2.930 Å, c = 2.880 Å, as DFT relaxed it. It started from the Crystallography Open Database's entry 1538016, which PET-MAD relaxed first.", "Sb is indexed in R-3m, with a = 4.328 Å, c = 11.344 Å, as DFT relaxed it. It started from the Crystallography Open Database's entry 9009655, which PET-MAD relaxed first."], "structure_relaxed_by_PET_MAD": {"cell_angstrom": [[-3.134, 8.212, 0.0], [-10.236, -5.474, 0.0], [0.0, 0.0, 30.306]], "elements": ["N", "N", "N", "N", "N", "N", "N", "N", "N", "Ta", "Ta", "Ta", "Ta", "Ta", "Ta", "Ta", "Ta", "Ta", "N", "N", "N", "N", "N", "N", "N", "N", "N", "Ta", "Ta", "Ta", "Ta", "Ta", "Ta", "Ta", "Ta", "Ta", "N", "N", "N", "N", "N", "N", "N", "N", "N", "Ta", "Ta", "Ta", "Ta", "Ta", "Ta", "Ta", "Ta", "Ta", "N", "N", "N", "N", "N", "N", "N", "N", "N", "Ta", "Ta", "Ta", "Ta", "Ta", "Ta", "Ta", "Ta", "Ta", "N", "N", "N", "N", "N", "N", "N", "N", "N", "Ta", "Ta", "Ta", "Ta", "Ta", "Ta", "Ta", "Ta", "Ta", "Sb", "Sb", "Sb", "Sb", "Sb", "Sb", "Sb", "Sb", "Sb", "Sb", "Sb", "Sb", "Sb", "Sb", "Sb", "Sb", "Sb", "Sb", "Sb", "Sb", "Sb", "Sb", "Sb", "Sb", "Sb", "Sb", "Sb", "Sb", "Sb", "Sb", "Sb", "Sb", "Sb", "Sb", "Sb", "Sb"], "positions_angstrom": [[-8.252, 3.116, 13.272], [-4.123, 3.137, 13.259], [-11.285, 0.398, 13.264], [-7.217, 0.398, 13.264], [-3.146, 0.373, 13.281], [-10.306, -2.352, 13.272], [-6.214, -2.368, 13.284], [-5.22, 5.836, 13.279], [-12.406, 3.101, 13.282], [-6.092, 3.934, 13.14], [-1.985, 3.961, 13.137], [-9.158, 1.212, 13.134], [-5.057, 1.218, 13.125], [-0.969, 1.206, 13.11], [-8.134, -1.522, 13.112], [-4.029, -1.541, 13.115], [-3.029, 6.676, 13.134], [-10.215, 3.936, 13.122], [-7.149, 5.114, 11.517], [-3.023, 5.124, 11.526], [-10.203, 2.381, 11.518], [-6.088, 2.386, 11.521], [-1.993, 2.374, 11.51], [-9.159, -0.355, 11.512], [-5.062, -0.367, 11.508], [-0.958, -0.364, 11.513], [-8.132, -3.104, 11.505], [-8.153, 3.161, 11.196], [-4.042, 3.165, 11.191], [-11.214, 0.427, 11.191], [-7.112, 0.426, 11.191], [-3.01, 0.419, 11.192], [-10.182, -2.315, 11.192], [-6.074, -2.318, 11.192], [-5.095, 5.894, 11.2], [-12.27, 3.157, 11.195], [-9.165, 4.343, 9.59], [-5.056, 4.344, 9.589], [-12.23, 1.607, 9.589], [-8.12, 1.606, 9.587], [-4.012, 1.603, 9.589], [-11.184, -1.134, 9.587], [-7.076, -1.134, 9.589], [-2.967, -1.134, 9.592], [-10.14, -3.871, 9.591], [-7.102, 5.13, 9.279], [-2.993, 5.13, 9.279], [-10.165, 2.392, 9.279], [-6.057, 2.392, 9.279], [-1.948, 2.392, 9.279], [-9.12, -0.345, 9.279], [-5.012, -0.345, 9.279], [-0.904, -0.345, 9.279], [-8.076, -3.082, 9.279], [-7.051, 3.58, 7.664], [-2.942, 3.58, 7.664], [-10.114, 0.843, 7.664], [-6.006, 0.843, 7.664], [-1.898, 0.843, 7.664], [-9.07, -1.894, 7.664], [-4.961, -1.894, 7.664], [-3.987, 6.318, 7.664], [-11.159, 3.58, 7.664], [-9.115, 4.36, 7.373], [-5.007, 4.36, 7.373], [-12.179, 1.623, 7.373], [-8.071, 1.623, 7.373], [-3.962, 1.623, 7.373], [-11.134, -1.114, 7.373], [-7.026, -1.114, 7.373], [-2.918, -1.114, 7.373], [-10.09, -3.852, 7.373], [-9.03, 2.825, 5.837], [-4.921, 2.825, 5.837], [-12.093, 0.087, 5.837], [-7.985, 0.087, 5.837], [-3.877, 0.087, 5.837], [-11.049, -2.65, 5.837], [-6.94, -2.65, 5.837], [-5.966, 5.562, 5.837], [-13.138, 2.825, 5.837], [-7.031, 3.588, 5.5], [-2.922, 3.588, 5.5], [-10.094, 0.85, 5.5], [-5.986, 0.85, 5.5], [-1.878, 0.85, 5.5], [-9.05, -1.887, 5.5], [-4.941, -1.887, 5.5], [-3.967, 6.325, 5.5], [-11.139, 3.588, 5.5], [-8.588, -1.035, 15.85], [-10.21, 3.139, 15.843], [-13.117, -0.103, 15.74], [-16.003, -3.292, 15.74], [-14.595, 3.999, 15.918], [-17.523, 0.857, 15.916], [-10.99, -1.7, 17.266], [-12.557, 2.36, 17.312], [-15.481, -0.832, 17.218], [-8.146, 1.486, 17.192], [-16.978, 3.313, 17.355], [-9.649, 5.595, 17.383], [-6.195, -0.082, 19.515], [-7.762, 4.024, 19.515], [-10.652, 0.83, 19.515], [-13.541, -2.363, 19.515], [-12.219, 4.936, 19.515], [-15.108, 1.743, 19.515], [-8.644, -0.842, 21.025], [-10.211, 3.263, 21.025], [-13.1, 0.07, 21.025], [-15.99, -3.124, 21.025], [-14.668, 4.176, 21.025], [-17.557, 0.982, 21.025], [-11.093, -1.603, 23.296], [-12.66, 2.503, 23.296], [-15.549, -0.69, 23.296], [-8.203, 1.591, 23.296], [-17.116, 3.416, 23.296], [-9.77, 5.697, 23.296], [-6.195, -0.082, 24.806], [-7.762, 4.024, 24.806], [-10.652, 0.83, 24.806], [-13.541, -2.363, 24.806], [-12.219, 4.936, 24.806], [-15.108, 1.743, 24.806]]}, "structure_relaxed_by_DFT": {"cell_angstrom": [[-3.134, 8.212, 0.0], [-10.236, -5.474, 0.0], [0.0, 0.0, 30.306]], "elements": ["N", "N", "N", "N", "N", "N", "N", "N", "N", "Ta", "Ta", "Ta", "Ta", "Ta", "Ta", "Ta", "Ta", "Ta", "N", "N", "N", "N", "N", "N", "N", "N", "N", "Ta", "Ta", "Ta", "Ta", "Ta", "Ta", "Ta", "Ta", "Ta", "N", "N", "N", "N", "N", "N", "N", "N", "N", "Ta", "Ta", "Ta", "Ta", "Ta", "Ta", "Ta", "Ta", "Ta", "N", "N", "N", "N", "N", "N", "N", "N", "N", "Ta", "Ta", "Ta", "Ta", "Ta", "Ta", "Ta", "Ta", "Ta", "N", "N", "N", "N", "N", "N", "N", "N", "N", "Ta", "Ta", "Ta", "Ta", "Ta", "Ta", "Ta", "Ta", "Ta", "Sb", "Sb", "Sb", "Sb", "Sb", "Sb", "Sb", "Sb", "Sb", "Sb", "Sb", "Sb", "Sb", "Sb", "Sb", "Sb", "Sb", "Sb", "Sb", "Sb", "Sb", "Sb", "Sb", "Sb", "Sb", "Sb", "Sb", "Sb", "Sb", "Sb", "Sb", "Sb", "Sb", "Sb", "Sb", "Sb"], "positions_angstrom": [[-8.274, 3.084, 13.266], [-4.151, 3.128, 13.252], [-11.32, 0.372, 13.253], [-7.236, 0.398, 13.259], [-3.168, 0.373, 13.282], [-10.329, -2.348, 13.273], [-6.234, -2.385, 13.286], [-5.234, 5.813, 13.282], [-12.421, 3.076, 13.284], [-6.072, 3.942, 13.129], [-1.956, 3.962, 13.122], [-9.127, 1.212, 13.126], [-5.036, 1.222, 13.109], [-0.959, 1.203, 13.09], [-8.119, -1.523, 13.097], [-4.02, -1.542, 13.095], [-3.025, 6.677, 13.117], [-10.207, 3.931, 13.103], [-7.148, 5.105, 11.515], [-3.032, 5.115, 11.51], [-10.207, 2.37, 11.512], [-6.094, 2.382, 11.509], [-1.993, 2.378, 11.51], [-9.16, -0.356, 11.509], [-5.058, -0.364, 11.51], [-0.952, -0.368, 11.513], [-8.123, -3.104, 11.511], [-8.167, 3.156, 11.194], [-4.053, 3.157, 11.19], [-11.227, 0.42, 11.192], [-7.117, 0.417, 11.188], [-3.01, 0.413, 11.183], [-10.182, -2.323, 11.185], [-6.074, -2.32, 11.183], [-5.105, 5.894, 11.192], [-12.275, 3.157, 11.185], [-9.163, 4.344, 9.588], [-5.053, 4.347, 9.59], [-12.226, 1.609, 9.589], [-8.115, 1.607, 9.589], [-4.007, 1.604, 9.588], [-11.178, -1.132, 9.589], [-7.072, -1.135, 9.586], [-2.964, -1.133, 9.587], [-10.136, -3.871, 9.585], [-7.102, 5.13, 9.279], [-2.993, 5.13, 9.279], [-10.165, 2.392, 9.279], [-6.057, 2.392, 9.279], [-1.948, 2.392, 9.279], [-9.12, -0.345, 9.279], [-5.012, -0.345, 9.279], [-0.904, -0.345, 9.279], [-8.076, -3.082, 9.279], [-7.051, 3.58, 7.664], [-2.942, 3.58, 7.664], [-10.114, 0.843, 7.664], [-6.006, 0.843, 7.664], [-1.898, 0.843, 7.664], [-9.07, -1.894, 7.664], [-4.961, -1.894, 7.664], [-3.987, 6.318, 7.664], [-11.159, 3.58, 7.664], [-9.115, 4.36, 7.373], [-5.007, 4.36, 7.373], [-12.179, 1.623, 7.373], [-8.071, 1.623, 7.373], [-3.962, 1.623, 7.373], [-11.134, -1.114, 7.373], [-7.026, -1.114, 7.373], [-2.918, -1.114, 7.373], [-10.09, -3.852, 7.373], [-9.03, 2.825, 5.837], [-4.921, 2.825, 5.837], [-12.093, 0.087, 5.837], [-7.985, 0.087, 5.837], [-3.877, 0.087, 5.837], [-11.049, -2.65, 5.837], [-6.94, -2.65, 5.837], [-5.966, 5.562, 5.837], [-13.138, 2.825, 5.837], [-7.031, 3.588, 5.5], [-2.922, 3.588, 5.5], [-10.094, 0.85, 5.5], [-5.986, 0.85, 5.5], [-1.878, 0.85, 5.5], [-9.05, -1.887, 5.5], [-4.941, -1.887, 5.5], [-3.967, 6.325, 5.5], [-11.139, 3.588, 5.5], [-8.624, -1.007, 15.831], [-10.222, 3.149, 15.842], [-13.124, -0.094, 15.751], [-16.034, -3.276, 15.72], [-14.614, 3.992, 15.902], [-17.541, 0.852, 15.906], [-11.002, -1.71, 17.247], [-12.548, 2.344, 17.306], [-15.474, -0.854, 17.188], [-8.156, 1.498, 17.175], [-16.966, 3.289, 17.356], [-9.652, 5.592, 17.377], [-6.2, -0.087, 19.447], [-7.767, 4.019, 19.447], [-10.656, 0.826, 19.447], [-13.546, -2.368, 19.447], [-12.223, 4.932, 19.447], [-15.113, 1.738, 19.447], [-8.648, -0.847, 20.958], [-10.216, 3.259, 20.958], [-13.105, 0.065, 20.958], [-15.994, -3.128, 20.958], [-14.672, 4.171, 20.958], [-17.562, 0.978, 20.958], [-11.097, -1.608, 23.229], [-12.664, 2.498, 23.229], [-15.554, -0.695, 23.229], [-8.208, 1.586, 23.229], [-17.121, 3.411, 23.229], [-9.775, 5.692, 23.229], [-6.2, -0.087, 24.739], [-7.767, 4.019, 24.739], [-10.656, 0.826, 24.739], [-13.546, -2.368, 24.739], [-12.223, 4.932, 24.739], [-15.113, 1.738, 24.739]]}, "work_of_adhesion_is_capped": "The calculated work to part is larger than the metal's own work of cohesion, so the work of adhesion is the latter. The work to part is the interface's, and a margin of under about 0.1 J/m² doesn't settle which would break first.", "run_times": ["search of a film's placings with PET-MAD (126 atoms): 84 s on 16 vCPUs (AMD EPYC).", "r²SCAN+rVV10 relaxation of a slab, 5 runs (36 to 126 atoms): 34 to 176 s each on 16 vCPUs (AMD EPYC, Intel Xeon)."]}